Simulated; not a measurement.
{"formula": "Nd(OH)Se", "space_group": "P2_1/m", "property": "effective masses", "method": {"name": "r²SCAN without spin–orbit coupling or phonons, as the bare bands' conductivity masses, averaged over each edge's carriers at 300 K", "program": "Our DFT code and BoltzTraP2 26.3.1", "known_error": "We have no test with 4f electrons in the core, and in our tests against HSE06 with spin–orbit coupling, r²SCAN's mean masses were 8% off for the electrons of 12 semiconductors and 13% off for the holes of nine, which were mostly too light."}, "notes": ["A carrier's mass is the harmonic mean over directions.", "The distance to the next band is the least at one k-point, among the states within 0.1 eV of the edge.", "Real 4f levels, which are left out, can lie within the gap, and then take the place of a band edge.", "Coordinates of k are in the reciprocal axes of the conventional cell.", "The remaining notes are on the crystal's structure and ground state.", "Nd is calculated as trivalent, with its 4f electrons held in the core, so their moment and levels are left out. Its PAW file is pslibrary's, regenerated with an added f projector that was set by agreement with VASP.", "The gap in r²SCAN is usually too narrow, but the 4f levels that are left out, above all Pr's and Tb's, can really lie inside a wide gap, and make the real one narrower still."], "structure": {"cell": {"a": 5.88, "b": 4.171, "c": 6.672, "beta": 114.37}, "sites": [["Nd", "2e", 0.148, 0.25, 0.2823], ["O", "2e", 0.828, 0.25, 0.9062], ["H", "2e", 0.6588, 0.25, 0.8967], ["Se", "2e", 0.686, 0.25, 0.3543]], "relaxed_in": "r²SCAN", "starting_structure": "a calculated one, made by putting other elements into a structure from the Materials Project or the Crystallography Open Database and relaxing it with the learned potential PET-OMat"}, "values": {"electron_mass_mₑ": 1.1, "electron_masses_by_direction_mₑ": {"along b": 0.86, "normal to the ab plane": 1.2, "along a": 1.2}, "electron_density_of_states_mass_mₑ": 2.2, "effective_density_of_conduction_states_at_300_K_per_cm3": 8.2e+19, "conduction_bottom_at": "near k = (0.06, 0.33, −0.03)", "distance_to_the_next_conduction_band_eV": 0.43, "hole_mass_mₑ": 0.99, "hole_masses_by_direction_mₑ": {"along b": 0.48, "along a": 1.1, "normal to the ab plane": 10}, "hole_density_of_states_mass_mₑ": 1.7, "effective_density_of_valence_states_at_300_K_per_cm3": 5.6e+19, "valence_top_at": "zone-boundary point k = (0, 0, 0.5)", "distance_to_the_next_valence_band_eV": 0.06}, "ground_state": {"method": "r²SCAN", "program": "our DFT code", "energy_above_hull_meV_per_atom": 0, "magnetic_order_without_4f_moments": "none"}, "run_times": {"this_property": ["Our DFT code, r²SCAN single point with band energies, 2 runs (8 atoms, 72 k-points): 6 s (bands at 1 k-point) and 11 s (bands at 108 k-points) on 4 vCPUs (Intel Xeon).", "Our DFT code, r²SCAN single point with band energies, 4 runs (8 atoms, 72 k-points): from 8 s (bands at 284 k-points) to 19 s (bands at 320 k-points) on 16 vCPUs (Intel Xeon), summing to 49 s.", "BoltzTraP2, band interpolation and Boltzmann transport (8 atoms, 4 bands, 615 irreducible k-points): 6 s on 4 vCPUs (AMD EPYC).", "Together these used 15 vCPU-minutes."]}}